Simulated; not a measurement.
{"formula": "Ag2SbPS4", "space_group": "Cm", "property": "Bader charges", "method": {"name": "r²SCAN, with Bader's analysis of the density", "program": "our DFT code", "known_error": "In our tests on over 100 crystals, our DFT code's and VASP's mean charges of an element differed by 0.01 e in the median, and by about 0.3 e at most, in perchlorates, where our DFT code's match a calculation with all the electrons."}, "notes": ["Sites are numbered by element in the order of the structure's list, and are given only where an element's atoms differ by 0.05 e or more.", "A Bader charge is not an oxidation state: in a salt it's usually smaller, and in an alloy it also counts how the atoms share the space.", "Our own script averages the atoms' charges, and gives any maximum of the density on a bond between two like atoms of a non-metal or metalloid to those atoms.", "The values leave out spin–orbit coupling.", "The remaining notes are on the crystal's structure and ground state.", "r²SCAN puts Cu's and Ag's filled d levels too high, so such a compound's gap is typically 0.6 to 1.1 eV too narrow, and can close."], "caution": "The crystal's structure or ground state is in some doubt; see the notes after the results.", "structure": {"cell": {"a": 11.974, "b": 7.277, "c": 9.478, "beta": 115.66}, "sites": [["Ag", "2a", 0, 0, 0], ["Ag", "2a", 0.5009, 0, 0.2618], ["Ag", "4b", 0.2141, 0.2974, 0.0863], ["Sb", "4b", 0.342, 0.2543, 0.6052], ["P", "2a", 0.0246, 0, 0.4116], ["P", "2a", 0.4226, 0, 0.9829], ["S", "2a", 0.1238, 0, 0.2771], ["S", "2a", 0.5519, 0, 0.8869], ["S", "2a", 0.6827, 0, 0.5262], ["S", "2a", 0.9996, 0, 0.7329], ["S", "4b", 0.3139, 0.2325, 0.8827], ["S", "4b", 0.3964, 0.2749, 0.3448]], "relaxed_in": "r²SCAN", "starting_structure": "a calculated one from the Alexandria database"}, "values": {"mean_charges_e": {"Ag": 0.41, "Sb": 1.25, "P": 0.92, "S": -0.75}, "charges_of_unlike_sites_e": {"P1": 0.88, "P2": 0.97, "S1": -0.75, "S2": -0.72, "S3": -0.79, "S4": -0.74, "S5": -0.76, "S6": -0.72}, "mean_basin_volumes_Å3": {"Ag": 21.4, "Sb": 23.7, "P": 16.0, "S": 25.9}}, "ground_state": {"method": "r²SCAN", "program": "our DFT code", "energy_above_hull_meV_per_atom": 71, "magnetic_order": "none"}, "notes_on_the_results": {"notes": ["The remaining notes are on the crystal's structure and ground state.", "Started from a learned potential's guess instead, DFT relaxes the crystal into another form, with space group Cm and 23.04 Å³ per atom, which is 4 meV per atom lower."]}, "run_times": {"this_property": ["Our DFT code, r²SCAN single point with Bader charges (16 atoms, 100 k-points): 18 s on 16 vCPUs (AMD EPYC)."]}}